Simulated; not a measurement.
{"formula": "Cs2UNp2Se6", "space_group": "C2/m", "property": "altermagnetism and spin splitting", "method": {"name": "r²SCAN+rVV10", "program": "dft", "known_error": "Its classing of a given order agreed with a second analysis for all 137 antiferromagnets in our tests, so it is as sure as the calculated order and structure."}, "notes": ["These values belong to the calculated collinear order, which may well not be the real one, and another order would have others.", "The values leave out spin–orbit coupling.", "The remaining notes are on the crystal's structure and ground state.", "A partly filled 5f shell has several states in r²SCAN, and a calculation can end in one that is up to 0.1 eV per atom above the lowest, with another gap and another ranking of the magnetic orders.", "The moments on uranium and neptunium are the spins alone, without the orbital moment, which opposes the spin and is usually as large or larger. The real moments on uranium and neptunium, and their order, may be quite different, or they may vanish.", "r²SCAN puts the filled 5f levels of uranium and neptunium too high and the empty ones too low, so the real gap may be much wider than r²SCAN's.", "r²SCAN+rVV10 can choose the wrong magnetic order, or give one to a crystal that really has none."], "caution": "The crystal's structure or ground state is in some doubt; see the notes after the results.", "structure": {"cell": {"a": 7.392, "b": 12.744, "c": 8.792, "beta": 106.38}, "sites": [["Cs", "4g", 0, 0.1689, 0], ["U", "2c", 0, 0, 0.5], ["Np", "4h", 0, 0.3336, 0.5], ["Se", "4i", 0.2625, 0, 0.3154], ["Se", "8j", 0.2261, 0.1624, 0.6852]], "relaxed_in": "r²SCAN+rVV10", "starting_structure": "a calculated one from the Alexandria database"}, "values": {"is_altermagnet": false, "largest_spin_moment_within_a_sphere_μB": 3.67}, "ground_state": {"method": "r²SCAN+rVV10", "program": "dft", "energy_above_hull_meV_per_atom": 0, "magnetic_order": "antiferromagnetic"}, "notes_on_the_results": {"notes": ["In the calculated order, spins are opposed in all of the Np–Np pairs at 4.24 Å and in 2/3 of the Np–U pairs at 4.26 Å. The real crystal's pattern can be another.", "It isn't an altermagnet, since a translation takes one spin's atoms to the other's, which makes the two spins' bands the same at every k-point. None of the orders that were searched is one.", "The remaining notes are on the crystal's structure and ground state.", "In its magnetic order, a distortion strains the crystal by up to 0.4%, which is averaged out in the structure that is given.", "The ground state's band edges weren't searched for again with spin–orbit coupling, so its gap with that may be too wide."]}}